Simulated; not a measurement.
{"formula": "CsNaZnH4", "space_group": "P2_1/m", "property": "relaxed structure and formation energy", "method": {"name": "r²SCAN", "program": "dft", "known_error": "On compounds other than oxides and halides in our tests, it missed measured formation enthalpies by 0.06 eV per atom and volumes by 1.6% on average. Its competing phases and elements may have used any of our builds. Put on one zero, their energies agreed within 0.13 meV per atom in nine of ten, but about one magnetic run in fifty ended in another state."}, "notes": ["A learned potential took the relaxation's first steps, and DFT finished it. No distortion of lower symmetry was looked for, except any that an order of spins or orbitals brings, so the crystal may be unstable against one.", "The hull is built from a list of measured and predicted phases of these elements, in the same method. Most of those were relaxed by a learned potential and then loosely by DFT, which in a few left the potential's cell as it was.", "The formation energy leaves out zero-point energy, which matters with so much hydrogen.", "A label such as H1 counts that element's sites, in the structure's order.", "The formation energy is relative to bcc Cs, bcc Na, hcp Zn and H₂ molecules.", "Our list of phases has no other structure of this formula, so none was compared.", "The gap in r²SCAN is typically 20 to 30% too narrow, by our tests."], "values": {"formation_energy_eV_per_atom": -0.289, "energy_above_hull_meV_per_atom": 0, "cohesive_energy_eV_per_atom": 2.08, "band_gap_eV": 4.37, "gap_is_direct": false, "least_direct_gap_eV": 4.48, "density_g_per_cm3": 3.14, "volume_Å3_per_atom": 17.01, "magnetic_order": "none", "dimensions_of_bonding": 3, "is_polar": false, "nearest_neighbours_Å": {"Zn–H": 1.63, "Na–H": 2.32, "Cs–H": 2.89}, "neighbours": {"Cs": "11 H at 2.89 to 3.61 Å and 1 Zn at 3.55 Å", "Na": "6 H at 2.32 to 2.67 Å [distorted NaH₆ trigonal prism]", "Zn": "4 H (2 at 1.63 and 2 at 1.65 Å) [ZnH₄ tetrahedron]", "H1": "1 Zn at 1.63 Å, 1 Na at 2.32 Å and 1 Cs at 2.89 Å", "H2": "1 Zn at 1.63 Å, 1 Na at 2.64 Å and 4 Cs (2 at 3.04, 1 at 3.49 and 1 at 3.61 Å)", "H3": "1 Zn at 1.65 Å, 2 Na at 2.45 and 2.67 Å and 3 Cs (1 at 3.21, 1 at 3.33 and 1 at 3.46 Å)"}, "shortest_distances_of_other_pairs_Å": {"Na–Zn": 2.88, "Na–Na": 3.6, "Cs–Na": 3.89}, "lowest_mixture_of_other_formulas": [{"formula": "Cs2ZnH4", "space_group": "Pnma", "share_of_atoms": 0.5, "formation_energy_eV_per_atom": -0.343, "structure_is_from": "the Materials Project"}, {"formula": "Na2ZnH4", "space_group": "Pnma", "share_of_atoms": 0.5, "formation_energy_eV_per_atom": -0.232, "structure_is_by_analogy": true}], "energy_above_that_mixture_meV_per_atom": -1}, "structure": {"cell": {"a": 5.239, "b": 5.824, "c": 7.966, "beta": 101.54}, "sites": [["Cs", "2e", 0.2399, 0.25, 0.1093], ["Na", "2e", 0.8019, 0.25, 0.5114], ["Zn", "2e", 0.3413, 0.25, 0.6824], ["H", "2e", 0.3516, 0.25, 0.4796], ["H", "2e", 0.6319, 0.25, 0.8022], ["H", "4f", 0.1774, 0.0206, 0.7204]], "relaxed_in": "r²SCAN", "before_relaxation": {"source": "a calculated one from the Alexandria database", "space_group": "P2_1/m", "cell": {"a": 5.256, "b": 5.823, "c": 7.97, "beta": 101.14}, "sites": [["Cs", "2e", 0.2412, 0.25, 0.1117], ["Na", "2e", 0.8013, 0.25, 0.5106], ["Zn", "2e", 0.3405, 0.25, 0.684], ["H", "2e", 0.3519, 0.25, 0.4787], ["H", "2e", 0.6326, 0.25, 0.804], ["H", "4f", 0.1746, 0.0178, 0.7214]]}}, "notes_on_the_results": {"notes": ["Through its 6 H, Na shares edges with 2 Na and 2 Zn, and corners with 2 Zn. Through its 4 H, Zn shares edges with 2 Na, and corners with 2 Na. That count leaves out Cs.", "No moments survive from a start with parallel spins.", "The band gap is indirect, from the zone-boundary point k = (0.5, 0, 0) to the zone-boundary point k = (0, 0, 0.5). The least direct gap lies at the zone-boundary point k = (0, 0, 0.5). Here k is in the reciprocal axes of the conventional cell."]}, "run_times": {"relaxation_and_ground_state": ["The learned potential PET-MAD, first guess at the structure, which DFT may not use (14 atoms): 18 s on 4 vCPUs (AMD EPYC).", "r²SCAN single point, 2 runs (14 atoms): 16 s (40 k-points, spin-polarised) and 18 s (168 k-points) on 4 vCPUs (Intel Xeon).", "r²SCAN relaxation (14 atoms, 40 k-points, 5 steps): 6 s on 16 vCPUs (AMD EPYC).", "r²SCAN single point with band energies (14 atoms, 40 k-points, bands at 93 k-points): 5 s on 16 vCPUs (AMD EPYC).", "r²SCAN single point with band energies, 2 runs (14 atoms, 40 k-points): 13 s (bands at 17 k-points) and 20 s (bands at 48 k-points) on 4 vCPUs (Intel Xeon).", "Together these used 8.6 vCPU-minutes."]}}